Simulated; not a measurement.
{"formula": "MnPtAl", "space_group": "P6_3/mmc", "property": "surface energy and work function", "of": {"face": "(1 0 -1 1)", "terminations": ["Mn, with Al at 0.26 Å beneath it as cut", "Al, with Pt at 1.03 Å beneath it as cut"]}, "method": {"name": "r²SCAN on a slab", "program": "dft", "known_error": "In our r²SCAN tests on four faces of Fe and Ni, work functions were 0.25 to 1.0 eV too low, and Fe's mean surface energy matched measurement; other magnets' are untested."}, "notes": ["The slab was started in the crystal's magnetic order, and no other was tried at the face.", "The surface stress is rough: in our test on one face of a metal, it went from 0.8 to 1.9 N/m with the mesh and the thickness.", "The moments are sizes, for each element's outermost atoms, however deep those lie. Each is within a sphere whose radius is about 0.4 of its atom's shortest bond, so a change in that bond at the face changes the value by that alone.", "The cut breaks 24.3 Mn–Al (2.85 Å), 17.3 Mn–Pt (2.85 Å), 13.9 Pt–Al (2.50 to 2.75 Å) and 3.5 Mn–Mn (2.75 Å) bonds per nm², for the two new faces together.", "The slab's two sides differ, so its energy and stress are their means, and any pair of numbers is in the order of the terminations.", "The slab is bare and stoichiometric. A learned potential (PET-OMat) chose its cut and starting positions, from which r²SCAN relaxed it, with its middle held. A reconstruction may have been missed, and no other thickness was tried.", "The values leave out spin–orbit coupling.", "The remaining notes are on the crystal's structure and ground state.", "r²SCAN can give a metal moments that are too large, or that the real one lacks, and can choose the wrong order.", "r²SCAN's large moments on Mn made several metals' volumes over 5% too large in our tests."], "caution": "Some of these results are doubtful; see the notes after them.", "values": {"mean_surface_energy_J_per_m2": 1.77, "work_function_eV": [4.05, 4.36], "mean_tensile_surface_stress_averaged_over_directions_N_per_m": 1.7, "outer_atoms_move_out_from_slab_middle_A": [{"Mn": -0.18}, {"Al": -0.42}], "moment_within_spheres_of_topmost_atoms_μB": [{"Mn": 4.16}, {"Mn": 4.25}], "their_moment_within_spheres_in_the_crystal_μB": [{"Mn": 3.96}, {"Mn": 3.96}]}, "structure": {"cell": {"a": 4.328, "c": 5.506}, "sites": [["Mn", "2a", 0, 0, 0], ["Pt", "2c", "1/3", "2/3", 0.25], ["Al", "2d", "1/3", "2/3", 0.75]], "relaxed_in": "r²SCAN", "starting_structure": "a calculated one from the Materials Project", "slab": {"atoms": 24, "thickness_A": 12.4, "surface_cell": {"a": 4.33, "b": 7.0, "gamma": 72.0}}}, "ground_state": {"method": "r²SCAN", "program": "dft", "energy_above_hull_meV_per_atom": 0, "magnetic_order": "ferromagnetic"}, "notes_on_the_results": {"notes": ["Another cut of this face, which the learned potential puts about as low or lower, wasn't calculated to the end or failed a check."]}, "run_times": {"this_property": ["The learned potential PET-OMat, first guess at the structure, which DFT may not use (6 atoms): 10 s on 4 vCPUs (AMD EPYC).", "The learned potential PET-OMat, screening and relaxations of candidate slabs, 3 runs (at most 96 atoms): from 38 s (1 face) to 3.2 min (13 faces) on 16 vCPUs, summing to 4.6 min.", "r²SCAN relaxation in a fixed cell, 5 runs (spin-polarised, cell with vacuum): from 17 s (12 atoms, 81 k-points, 4 steps) to 2.0 min (48 atoms, 27 k-points, 6 steps) on 16 vCPUs (AMD EPYC), summing to 5.7 min.", "r²SCAN single point, 7 runs (spin-polarised): from 17 s (12 atoms, 169 k-points, cell with vacuum) to 2.8 min (24 atoms, 104 k-points, cell with vacuum) on 16 vCPUs (AMD EPYC), summing to 9.1 min.", "r²SCAN single point, 3 runs (6 atoms, spin-polarised): from 23 s (2,028 k-points) to 2.2 min (2,184 k-points) on 4 vCPUs (AMD EPYC), summing to 3.9 min.", "Together these used 5.5 vCPU-hours.", "These runs were for 5 cuts of its faces together."]}}